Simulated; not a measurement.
{"fragment": "H2O", "formula": "H2O", "face": "CoSi₂(110)", "about": "Part of a network of reactions for the thermal atomic layer deposition of CoSi2 on itself. The slab was cut from the crystal at rev-vdW-DF2's lattice (a = 5.349 Å), and is 7.6 Å thick, with its lowest 60% of atoms held and Co and Si outermost. In rev-vdW-DF2 its surface energy is 16% above that of the lowest face that was tried, (111), at chemical potentials midway between those of the film's equilibria with its two neighbouring solids. In rev-vdW-DF2's tests of this slab with Cl, CO and an adatom, a finer k-mesh than the energies' moved an energy of adsorption by up to 0.03 eV (1.8%), a wider cell (where the site was the same) by 0.02 eV (1.3%), and more held layers by 0.03 eV (1.8%), where the percentages are of those energies' mean size.", "method": "Plane-wave PAW DFT. rev-vdW-DF2 made the structures and vibrations, from starts that learned potentials proposed, and r²SCAN+rVV10, optB88-vdW and RPBE are single points on those structures. optB88-vdW is close kin to rev-vdW-DF2, so their agreement shows little, and RPBE has no dispersion, so it binds large fragments too weakly. A star marks what is adsorbed. Each fragment is alone in its cell on a clean face, where a film that grows is crowded and rough. Energies are electronic, with no zero-point energy unless they say so. The slab is Co30Si60, with its lowest 54 atoms held, in a cell of 1.21 nm² by 22.5 Å, with a dipole correction. Its k-mesh is 2×2 shifted for structures and 3×3 shifted for energies, which are extrapolated from a Gaussian smearing of 0.2 eV. Each energy had a search for lower electronic states. rev-vdW-DF2's also tested for a magnet, and the other methods have spin only where it found one. Free molecules and solids were relaxed in rev-vdW-DF2 too, in cells and meshes of their own, and each method has one cutoff for them and the slab. Atoms count as bonded within 1.22 times the sum of their covalent radii plus 0.1 Å, and hollows of different stacking aren't told apart. Wavenumbers are with the slab held still, so by the reduced mass the stretch of a bond to one of its atoms is too low, by up to about half where that atom is much the lighter.", "search": "The learned potential PET-MAD relaxed 32 starts, which were made by docking it at random sites. It then tried 16 changes to the lowest. Another learned potential relaxed 96 more starts. DFT relaxed 5 of the proposed structures.", "known_errors": ["Against 9 binding energies of H, O and small molecules on Ru, Rh and Ir, derived from measurements, the mean absolute error was 0.33 eV (29% of the mean size) in rev-vdW-DF2, 0.49 (43%) in r²SCAN+rVV10, 0.33 (29%) in optB88-vdW and 0.29 (25%) in RPBE. In rev-vdW-DF2, all of them were too strong. RPBE's error is mostly that of NH₃ and two alkanes, which it binds too weakly or not at all. In rev-vdW-DF2, 7 differences between them of over 0.2 eV (0.61 on average) were 25% off, and 100% had the right sign. So rev-vdW-DF2 missed our pass mark (0.2 eV and 25%, with differences under 50% off and 85% right in sign). Trends between faces are barely tested. No measured case had a halogen, a precursor or a large ligand, or was on Mo or a compound.", "A random 75 early fragments were searched again, about three times as hard and from another seed. In rev-vdW-DF2 that found a state over 0.1 eV lower (3% of a mean formation energy) in 6 of them, by at most 0.8 eV. The larger ones among them had had about 50 to 65 starts on PET-MAD, where later ones have 112."], "adsorption_energy_eV": {"reaction": "H2O(g) → H2O*", "rev-vdW-DF2": -0.5, "r²SCAN+rVV10": -0.63, "optB88-vdW": -0.53, "RPBE": -0.19, "range": "0.44 eV, 95% of their mean size (0.13 eV without RPBE)", "signs": "agree"}, "desorption": {"about": "Whole, by detailed balance with an ideal gas, assuming that every collision sticks with no barrier, on 15 sites a nm². It may react sooner. The adsorbate's atoms vibrate harmonically on a rigid slab, with imaginary modes and those under 50 cm⁻¹ raised to that, which understates the entropy of what is loosely bound.", "°C": [200, 300, 400], "rev-vdW-DF2_zero_point_change_on_adsorbing_eV": 0.08, "free_energy_of_adsorption_at_10_Pa_eV": {"rev-vdW-DF2": [0.55, 0.75, 0.95], "r²SCAN+rVV10": [0.42, 0.62, 0.83], "optB88-vdW": [0.52, 0.73, 0.93], "RPBE": [0.86, 1.07, 1.27]}, "log10_rate_constant_per_s": {"rev-vdW-DF2": [10.1, 10.9, 11.3], "r²SCAN+rVV10": [8.8, 9.7, 10.4], "optB88-vdW": [9.9, 10.6, 11.1], "RPBE": [13.5, 13.6, 13.7], "range": [4.7, 3.9, 3.3], "range_without_RPBE": [1.3, 1.2, 0.9]}}, "in_rev-vdW-DF2": {"bonded": "O to 1 Co", "bonds_to_the_slab_Å": {"O1–Co(s)": [2.17]}, "own_bonds_Å": {"O1–H2": 0.98, "O1–H3": 0.98}, "bader_charge_e": 0.03, "bader_charges_e": {"O1": -1.1, "H2": 0.57, "H3": 0.57}, "work_function_eV": {"clean": 5.09, "with_it": 4.59}, "d_band_centre_of_the_bonded_atoms_when_clean_eV": -1.17, "largest_move_of_a_slab_atom_Å": 0.13, "wavenumbers_cm-1": "16 93 106 226 470 536 1561 3582 3683", "poses_and_their_eV_above_it_on_the_structures_mesh": [["O to 1 Co", 0.0], ["O to 1 Si", 0.2]], "structure_Å": "O1 0.00 0.00 2.30; H2 -0.65 0.66 2.61; H3 0.87 0.35 2.57; Co(s) -0.05 -0.03 0.13"}, "run_times": ["a search for a fragment's poses with the learned potential PET-MAD (93 atoms): 227 s on 16 vCPUs (AMD EPYC).", "relaxations with a learned potential, and not DFT (93 atoms): 7 s on one shared H100.", "rev-vdW-DF2 relaxation of a slab, 6 runs (90 to 93 atoms): 25 to 1,188 s each on 16 vCPUs (AMD EPYC, Intel Xeon).", "rev-vdW-DF2 single point on a slab, with a search for lower electronic states, 3 runs (90 to 93 atoms): 28 to 597 s each on 16 vCPUs (AMD EPYC, Intel Xeon).", "r²SCAN+rVV10 single point on a slab, with a search for lower electronic states, 2 runs (90 to 93 atoms): 234 to 288 s each on 16 vCPUs (Intel Xeon).", "optB88-vdW single point on a slab, with a search for lower electronic states, 2 runs (90 to 93 atoms): 46 to 54 s each on 16 vCPUs (AMD EPYC, Intel Xeon).", "RPBE single point on a slab, with a search for lower electronic states, 2 runs (90 to 93 atoms): 50 to 83 s each on 16 vCPUs (Intel Xeon).", "rev-vdW-DF2 force constants of an adsorbate by finite differences in the DFT code (93 atoms): 220 s on 16 vCPUs (AMD EPYC)."]}